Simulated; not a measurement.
{"formula": "Li2Tl2USe4", "space_group": "C2/m", "property": "effective masses", "method": {"name": "r²SCAN+rVV10 without spin–orbit coupling or phonons, as the bare bands' conductivity masses, averaged over each edge's carriers at 300 K", "program": "The DFT code and BoltzTraP2 26.3.1"}, "notes": ["A carrier's mass is the harmonic mean over directions.", "The distance to the next band is the least at one k-point, among the states within 0.1 eV of the edge.", "A density-of-states mass is that of one band with both spins which would hold as many carriers.", "The moments are held in their order, which a real crystal may have lost at 300 K. Another order, even of nearly the same energy, can halve or double a heavy mass.", "Values are capped at 50 mₑ. A heavier mass is only rough, and the interpolation's noise can make it far too light.", "In reality an actinide's 5f bands are much changed by spin–orbit coupling and by correlation, which are left out, so the figures for any edge that is made of them are only a rough guide.", "Coordinates of k are in the reciprocal axes of the conventional cell.", "The remaining notes are on the crystal's structure and ground state.", "A partly filled 5f shell has several states in r²SCAN, and a calculation can end in one that is up to 0.1 eV per atom above the lowest, with another gap and another ranking of the magnetic orders.", "The ground state's moments on uranium are the spins alone, without the orbital moments that spin–orbit coupling brings. The real moments on uranium, and their order, may be quite different, or they may vanish.", "r²SCAN puts the filled 5f levels of uranium too high and the empty ones too low, so the real gap may be much wider than r²SCAN's.", "r²SCAN+rVV10 can choose the wrong magnetic order, or give one to a crystal that really has none."], "caution": "Some of these results are doubtful; see the notes after them.", "values": {"electron_mass_mₑ": 3.4, "electron_masses_by_direction_mₑ": {"along b": 2.5, "at 6° from c": 3.2, "at 6° from the normal to the bc plane": 5.9}, "electron_density_of_states_mass_mₑ": 3.6, "effective_density_of_conduction_states_at_300_K_per_cm3": 1.7e+20, "conduction_bottom_at": "zone-boundary point k = (0.5, 0.5, 0)", "distance_to_the_next_conduction_band_of_its_spin_eV": 0.15, "distance_to_the_conduction_bottom_of_the_other_spin_eV": 0.83, "hole_mass_mₑ": 2.9, "hole_masses_by_direction_mₑ": {"along b": 1.0, "at 16° from a": 32, "at 16° from the normal to the ab plane": "over 50"}, "hole_density_of_states_mass_mₑ": 4.6, "effective_density_of_valence_states_at_300_K_per_cm3": 2.5e+20, "valence_top_at": "zone-boundary point k = (0, 0, 0.5)", "distance_to_the_next_valence_band_of_its_spin_eV": 0.32, "distance_to_the_valence_top_of_the_other_spin_eV": 0.84}, "structure": {"cell": {"a": 14.113, "b": 4.283, "c": 9.568, "beta": 126.77}, "sites": [["Li", "4i", 0.3064, 0, 0.6319], ["Tl", "4i", 0.3856, 0, 0.2835], ["U", "2a", 0, 0, 0], ["Se", "4i", 0.0892, 0, 0.3537], ["Se", "4i", 0.3408, 0, 0.9268]], "relaxed_in": "r²SCAN+rVV10", "starting_structure": "a calculated one, made by putting other elements into a structure from the Materials Project or the Crystallography Open Database and relaxing it with the learned potential PET-OMat"}, "ground_state": {"method": "r²SCAN+rVV10", "program": "dft", "energy_above_hull_meV_per_atom": 0, "magnetic_order": "ferromagnetic", "kind_of_order_is_decided_in_this_method": false}, "notes_on_the_results": {"notes": ["Holes, whose edge lies at the zone-boundary point k = (0, 0, 0.5): 1.00 mₑ along b, 32.2 at 16° from a and 56 at 16° from the normal to the ab plane, with a harmonic mean of 2.86. Their density-of-states mass, that of one band with both spins which would hold as many carriers as all their valleys do, is 4.62 mₑ. At the edge's own wavevector, the next band of its spin lies 0.39 eV lower. Among the states within 0.1 eV of the edge, that vertical distance falls to about 0.32 eV. The other spin's edge lies about 0.84 eV lower.", "HSE06 puts the valence top at Γ, so the holes' masses may differ from these.", "The gap of these bands, 0.57 eV, is well under HSE06's, 2.11, so their edges may be other states than the real ones, or have other shapes.", "The remaining notes are on the crystal's structure and ground state.", "The magnetic order is undecided, since the lowest states are too close to rank with confidence.", "The gap depends on the order: in r²SCAN+rVV10 and on the same k-points, another state, with opposed spins and no net moment, has a gap that is 0.07 eV wider."], "on_the_method": {"known_error": "We have no test on magnets or on bands as narrow as its electrons', whose masses depend strongly on the functional, and whose real carriers often hop as small polarons."}}, "run_times": {"this_property": ["r²SCAN+rVV10 single point with band energies, 7 runs (9 atoms, 192 k-points, spin-polarised): from 13 s (bands at 1 k-point) to 46 s (bands at 320 k-points) on 16 vCPUs, summing to 3.5 min.", "BoltzTraP2, band interpolation and Boltzmann transport (9 atoms, 5 bands, 609 irreducible k-points): 25 s on 4 vCPUs (Intel Xeon).", "Together these used 58 vCPU-minutes."]}}